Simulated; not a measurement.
{"formula": "YScO3", "space_group": "Imma", "property": "Seebeck coefficient against doping and temperature", "of": {"carriers": "electrons"}, "method": {"name": "Boltzmann equation at a constant relaxation time, on r²SCAN's bands with spin–orbit coupling", "program": "The DFT code and BoltzTraP2 26.3.1", "known_error": "In our only tests with gaps over 1 eV in r²SCAN, on three oxides and TiCoSb, whose gaps reach 2.2 eV, it fell short of all 14 measured coefficients, typically by a third."}, "notes": ["BoltzTraP2 interpolated the bands from 108 k-points that symmetry leaves distinct, and misses further points near the edges by about 1 meV.", "Each mass is that of one parabolic band with as many electrons and the same conductivity or Seebeck coefficient.", "The values without an axis are for grains of all orientations side by side.", "While one sign of carrier conducts, the coefficient depends on how the relaxation time changes with energy, and not on its length. The second set of values has scattering in proportion to the density of states, which in doped crystals missed measurements by more, nearly always falling short, and sometimes had the wrong sign.", "Doping only moves the Fermi level in the static crystal's bands, which is crude at 10²¹ per cm³. Phonon drag and polarons are left out, and whether the crystal can be so doped or so heated isn't calculated.", "The remaining notes are on the crystal's structure and ground state.", "The gap in r²SCAN is typically 20 to 30% too narrow, by our tests."], "caution": "The crystal's structure or ground state is in some doubt; see the notes after the results.", "structure": {"cell": {"a": 5.605, "b": 8.101, "c": 5.509}, "sites": [["Y", "4e", 0, 0.25, 0.4657], ["Sc", "4a", 0, 0, 0], ["O", "4e", 0, 0.25, 0.8648], ["O", "8g", 0.25, 0.0775, 0.25]], "relaxed_in": "r²SCAN", "starting_structure": "a calculated one from the Alexandria database"}, "values": {"net_doping_per_cm3": [1e+18, 1e+19, 1e+20, 1e+21], "seebeck_coefficient_microvolt_per_K": {"300 K": [-461, -267, -104, -46], "600 K": [-563, -367, -186, -90], "900 K": [-640, -443, -257, -130]}, "seebeck_coefficient_with_scattering_by_density_of_states_microvolt_per_K": {"300 K": [-405, -215, -64, -1], "600 K": [-496, -300, -119, -10], "900 K": [-551, -354, -165, -29]}, "seebeck_coefficient_by_axis_microvolt_per_K": {"a": {"300 K": [-464, -270, -107, -44], "600 K": [-566, -370, -188, -86], "900 K": [-640, -443, -256, -124]}, "b": {"300 K": [-454, -260, -97, -54], "600 K": [-556, -360, -182, -102], "900 K": [-640, -444, -260, -142]}, "c": {"300 K": [-464, -270, -107, -42], "600 K": [-565, -369, -188, -86], "900 K": [-640, -443, -256, -127]}}, "conductivity_over_relaxation_time_1e18_per_ohm_m_s": {"300 K": [0.035, 0.35, 3.2, 24], "600 K": [0.032, 0.32, 3.0, 24], "900 K": [0.029, 0.28, 2.8, 23]}, "conductivity_over_relaxation_time_by_axis_1e18_per_ohm_m_s": {"a": {"300 K": [0.043, 0.43, 4.1, 32], "600 K": [0.04, 0.4, 3.9, 31], "900 K": [0.037, 0.37, 3.6, 29]}, "b": {"300 K": [0.029, 0.29, 2.5, 19], "600 K": [0.025, 0.25, 2.3, 19], "900 K": [0.022, 0.22, 2.1, 18]}, "c": {"300 K": [0.032, 0.32, 3.0, 23], "600 K": [0.03, 0.3, 2.9, 22], "900 K": [0.027, 0.27, 2.6, 21]}}, "fermi_level_above_the_conduction_band_bottom_eV": {"300 K": [-0.07, -0.01, 0.09, 0.33], "600 K": [-0.21, -0.08, 0.06, 0.31], "900 K": [-0.37, -0.19, 0.01, 0.28]}, "conductivity_mass_in_electron_masses": {"300 K": [0.81, 0.82, 0.87, 1.2], "600 K": [0.89, 0.89, 0.93, 1.2], "900 K": [0.99, 0.99, 1.0, 1.2]}, "seebeck_mass_in_electron_masses": {"300 K": [0.78, 0.78, 0.81, 1.5], "600 K": [0.86, 0.86, 0.92, 1.6], "900 K": [1.0, 1.0, 1.1, 1.7]}, "highest_power_factor_over_relaxation_time_1e10_W_per_m_K2_s": {"300 K": 5.1, "600 K": 19, "900 K": 38}, "doping_at_that_power_factor_per_cm3": {"300 K": 1e+21, "600 K": 1e+21, "900 K": 1e+21}, "seebeck_coefficient_at_that_power_factor_microvolt_per_K": {"300 K": -46, "600 K": -90, "900 K": -130}, "with_a_coefficient_of_at_least_100_microvolt_per_K": {"highest_power_factor_over_relaxation_time_1e10_W_per_m_K2_s": {"300 K": 3.6, "600 K": 16}, "doping_at_that_power_factor_per_cm3": {"300 K": 7e+19, "600 K": 6e+20}, "seebeck_coefficient_at_that_power_factor_microvolt_per_K": {"300 K": -128, "600 K": -101}}, "gap_of_these_bands_eV": 4.2}, "ground_state": {"method": "r²SCAN", "program": "dft", "energy_above_hull_meV_per_atom": 83, "magnetic_order": "none"}, "notes_on_the_results": {"notes": ["The bands have a gap of 4.20 eV, against a gap of 4.20 eV without spin–orbit coupling.", "Within 0.3 eV of their bottom, the conduction bands have minima at Γ (one valley) and at Γ (one valley, 0.24 eV higher).", "The highest power factor is sought among the dopings of 10¹⁷ to 10²¹ per cm³ that give the coefficient the carriers' own sign, and leave the Fermi level within 0.5 eV of the gap. At 300, 600 and 900 K it is still rising at one of those limits. At 300 and 600 K its coefficient is under 100 μV/K in size, so the carriers' own conduction of heat would leave a poor thermoelectric.", "The remaining notes are on the crystal's structure and ground state.", "Another structure of this formula, one from the Materials Project in space group Pnma, lies 67 meV per atom below the crystal."]}, "run_times": {"this_property": ["r²SCAN+SOC single point with band energies, 3 runs (10 atoms, 72 k-points): from 7 s (bands at 25 k-points) to 10 s (bands at 58 k-points) on 16 vCPUs (AMD EPYC), summing to 25 s.", "BoltzTraP2, band interpolation and Boltzmann transport (10 atoms, 10 bands, 108 irreducible k-points): 7 s on 4 vCPUs (AMD EPYC).", "BoltzTraP2, band interpolation and search for valleys (10 atoms, 10 bands, 108 irreducible k-points): 4 s on 4 vCPUs (AMD EPYC).", "Together these used 7.4 vCPU-minutes."]}}